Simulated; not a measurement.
{"formula": "ThTaN3", "space_group": "Pm-3m", "property": "refractive index and optical absorption", "method": {"name": "r²SCAN by independent particles, moved to HSE06's gap, without excitons, local fields, phonons or spin–orbit coupling", "program": "dft", "known_error": "In our tests on 54 crystals with direct gaps over 1.2 eV, it missed the refractive index measured below the gap by 3% on average, while Abbe numbers were about a quarter too high, and absorption near the edge was often only half the measured."}, "notes": ["The remaining notes are on the crystal's structure and ground state.", "A real form can lie above another if it is made at high pressure or temperature. DFT can also misrank two forms, as r²SCAN puts rutile above anatase, and hcp Co above bcc.", "The ground state's two gaps alone don't show whether spin–orbit coupling has inverted the bands.", "With spin–orbit coupling a gap in r²SCAN is usually too narrow, unless the bands are inverted, so it needn't be nearer the real one than the gap without."], "caution": "Some of these results are doubtful; see the notes after them.", "structure": {"cell": {"a": 4.044}, "sites": [["Th", "1a", 0, 0, 0], ["Ta", "1b", 0.5, 0.5, 0.5], ["N", "3c", 0, 0.5, 0.5]], "relaxed_in": "r²SCAN", "starting_structure": "a calculated one from the Materials Project"}, "values": {"refractive_index_at_long_wavelengths": 3.67, "electronic_permittivity": 13.5, "refractive_index_at_589_nm": 3.21, "abbe_number": null, "onset_of_direct_absorption_at_1_per_μm_eV": 0.91, "onset_above_band_gap_eV": 0.01, "onset_of_direct_absorption_at_10_per_μm_eV": 1.35, "direct_absorption_at_589_nm_per_μm": 19, "efficiency_of_an_ideal_solar_cell_0.5_μm_thick_by_direct_absorption_percent": 29.0}, "ground_state": {"method": "r²SCAN", "program": "dft", "energy_above_hull_meV_per_atom": 227, "magnetic_order": "none"}, "notes_on_the_results": {"notes": ["Every transition is moved up by 0.50 eV, which makes the least direct gap 0.90 eV, as in HSE06. That is also its band gap.", "The transition across r²SCAN's least direct gap, at Γ, is weak: its Kane energy 2|p|²/m is 0.98 eV, as a mean over polarisations. Several states lie at each end, and the Kane energy is summed over those at one end. The first transition at that point whose mean Kane energy is 1 eV or more lies 2.22 eV higher.", "Up to 8 eV, the mean ε₂, smoothed by 0.1 eV, has peaks of 9.2 at 1.6 eV, 17 at 4.0 eV, 8.4 at 5.7 eV and 8.5 at 6.9 eV.", "Light of 589 nm lies above the direct gap, so the index there is the real part of a complex one, which we haven't tested and which can change fast with the wavelength. The index rises by 0.0111 from 656 to 486 nm, for an Abbe number of 198.3, which doesn't count, since the crystal absorbs at or near those wavelengths.", "Sunlight (AM1.5G) offers 52.1 mA/cm² above the band gap of 0.90 eV, of which a film 500 nm thick on a mirror, with no reflection at its front, absorbs 51.7. With only the radiative loss of a perfect absorber with that gap, a film's efficiency would be 29.0%. That is as uncertain as the absorption near the edge.", "The shift exceeds the gap that it corrects, so the strength of the absorption near the edge is uncertain.", "Spin–orbit coupling, which is left out, narrows the least direct gap by 0.30 eV, and may move the onsets by as much. A solar cell's efficiency could be far from this one.", "The onsets share the error of HSE06's gap. In our tests on 27 semiconductors to which it gave under 1 eV, HSE06 missed the measured gap by 0.2 eV on average.", "The remaining notes are on the crystal's structure and ground state.", "The crystal lies 227 meV per atom above another structure of this formula, one from the Materials Project in space group Pnma.", "In r²SCAN, a gap as narrow as this crystal's is often half the real one, or less."]}, "run_times": {"this_property": ["HSE06 single point (5 atoms, 256 k-points): 8 s on 16 vCPUs (AMD EPYC).", "HSE06 single point (5 atoms, 256 k-points): 12 s on 16 vCPUs (AMD EPYC).", "r²SCAN single point with independent-particle optics, 2 runs (5 atoms, 500 k-points): 4 s (1 k-point for the optics, 24 empty bands) and 39 s (33 empty bands, k·p interpolation between the k-points) on 4 vCPUs (AMD EPYC).", "Together these used 8.2 vCPU-minutes."]}}